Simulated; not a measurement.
{"formula": "WPd2Cu", "space_group": "P4/mmm", "property": "optical response and colour of a metal", "method": {"name": "r²SCAN", "program": "dft", "known_error": "In our tests on 21 metals, its reflectance near 633 nm missed the measured one by 4 percentage points in the median, but by 19 to 28 in copper, TiN and AuAl₂, and in an earlier test by 38 in VN."}, "notes": ["The spectrum is that of independent particles, without local fields or spin–orbit coupling. The free electrons' damping isn't calculated, but taken as 0.1 eV. The transitions between bands are smeared by 0.1 eV, and their lifetimes, which would smooth peaks and dips, are left out.", "A reflectance is a flat surface's at normal incidence, and the colour is that of its mirror reflection in daylight. They and ε are means over polarisations. The film is free-standing and has that mean ε, and the sunlight is AM1.5G. The sphere is far smaller than the wavelength, and a value for a range is a mean over photon energy. The dip is the lowest clear local minimum from 390 to 750 nm, and its place is only rough.", "r²SCAN puts the filled d bands of Cu too high, so any transitions from them begin too low, in a true metal by some tenths of an eV.", "The lowest plasmon is taken as the first energy at which ε₁ rises through zero with an ε₂ under 2, or under 5 if that zero is sharp. The strongest peak of energy loss can lie far higher. Over 8 eV ε₁ often grazes zero, so the plasmon can be many eV wide, and another zero could have counted. Its energy hasn't been tested against measurement."], "structure": {"cell": {"a": 2.751, "c": 7.476}, "sites": [["W", "1a", 0, 0, 0], ["Pd", "2h", 0.5, 0.5, 0.2601], ["Cu", "1b", 0, 0, 0.5]], "relaxed_in": "r²SCAN", "starting_structure": "a calculated one from the Alexandria database"}, "values": {"unscreened_plasma_energy_of_free_electrons_eV": 6.02, "least_unscreened_plasma_energy_over_polarisations_eV": 5.58, "polarisation_of_plasmon_and_onset": "across c", "lowest_plasmon_eV": 22.7, "interband_onset_eV": null, "reflectance_percent": {"450 nm": 56, "550 nm": 60, "633 nm": 59, "650 nm": 58}, "permittivity_at_633_nm": {"ε1": -0.89, "ε2": 27}, "dip_in_reflectance": {"wavelength_nm": 460, "reflectance_percent": 56}, "interband_ε2": {"0.5 eV": 68, "0.75 eV": 54, "1 eV": 41, "1.25 eV": 32, "1.5 eV": 30, "2 eV": 27, "3 eV": 22, "5 eV": 7.1}, "plasmonic_quality_−ε1/ε2_at_633_nm": 0.03, "colour_CIELAB": {"L*": 82, "a*": -1, "b*": 2, "C*": 3}, "sunlight_absorbed_by_an_opaque_piece_percent": 35, "daylight_through_a_10_nm_film_percent": 17, "width_of_hyperbolic_range_eV": 0.0, "absorption_of_a_small_sphere_in_water_um2_per_um3": {"400 to 700 nm": 11, "700 to 1350 nm": 4.3}, "mean_interband_ε2_from_800_to_2500_nm": 43}, "ground_state": {"method": "r²SCAN", "program": "dft", "energy_above_hull_meV_per_atom": 60, "magnetic_order": "none"}, "notes_on_the_results": {"notes": ["The free electrons' plasma energy is 6.02 eV (6.2 across c and 5.6 along c). The plasmon is given for light polarised across c, where the crystal conducts best. That polarisation's ε₁ first rises through zero at 10.73 eV, but with an ε₂ of 2.3 that is too damped to count as a plasmon. With such a loss a zero counts only if its width is under a fifth of its energy, and this one's width is more than that energy. The lowest zero that is sharp, or has little loss, is the plasmon at 22.70 eV.", "For light polarised across c, the ε₂ of the transitions between bands is already over 1 at 0.3 eV, the lowest energy that is looked at, so no onset is given. A clear window, in which it stays under 1 just above the plasmon, is looked for only where the plasmon lies under 5 eV.", "At 633 nm, depending on the polarisation, it reflects 60% across c and 56% along c, a contrast of 4 points.", "The absorption of a small sphere of it in water has no strong, clear peak between 0.5 and 5 eV, but rises to 76 μm² per μm³ by 5 eV. The sphere's plasmon needs ε₁ near −3.5 and a small ε₂.", "From 2.34 eV to 2.99 eV, ε₁ is negative for one polarisation and positive for another. But to count as hyperbolic it has to be larger in size than ε₂ in both, and no such range is 0.05 eV wide. Within that stretch it comes nearest at 2.84 eV, where ε is −4.8 + 24i across c and 2.1 + 20i along c."]}, "run_times": {"this_property": ["r²SCAN single point with independent-particle optics (4 atoms, 968 k-points, 484-point k-mesh for the optics, 70 bands, k·p interpolation between the k-points): 47 s on 4 vCPUs (AMD EPYC)."]}}